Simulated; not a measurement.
{"formula": "BaRuO3", "space_group": "P6_3/mmc", "property": "magnetic ordering temperature, exchange couplings and magnons", "method": {"name": "r²SCAN linear response, with a classical Monte Carlo", "program": "The DFT code and UppASD 6.0.2"}, "notes": ["These values belong to the calculated collinear order, which may well not be the real one, and another order would have others.", "The spins are turned slightly, with all the electrons free to relax, and the energy is mapped on E = −Σ J e·e over pairs of unit vectors, so a positive J favours parallel spins.", "The Curie–Weiss temperature is much rougher than an ordering temperature, and can have the wrong sign where couplings compete.", "A coupling's neighbours are the number of such pairs that an atom of its first site has, on average.", "An element's sites are numbered as they come in the structure.", "The remaining notes are on the crystal's structure and ground state.", "The measured crystal that matches it was made under high pressure, and may be only metastable at normal pressure.", "Without a U, r²SCAN can turn an insulating oxide or halide with moments into a metal.", "r²SCAN can give a metal moments that are too large, or that the real one lacks, and can choose the wrong order."], "caution": "Some of these results are doubtful; see the notes after them.", "structure": {"cell": {"a": 5.744, "c": 14.124}, "sites": [["Ba", "2b", 0, 0, 0.25], ["Ba", "4f", "1/3", "2/3", 0.0906], ["Ru", "2a", 0, 0, 0], ["Ru", "4f", "1/3", "2/3", 0.6564], ["O", "6h", 0.5148, 0.0296, 0.25], ["O", "12k", 0.1645, 0.329, 0.5801]], "relaxed_in": "r²SCAN", "starting_structure": "a measured one from the Crystallography Open Database"}, "values": {"curie_temperature_K": 270, "mean_field_temperature_K": 614, "curie_weiss_temperature_K": 612, "model_keeps_the_order": true, "magnon_bandwidth_meV": 491, "spin_wave_stiffness_meV_Å2": 109, "exchange_stiffness_pJ_per_m": 1.3, "mean_spins_with_what_they_induce_μB": {"Ru1": 2.1, "Ru2": 1.95}, "chief_couplings": [{"pair": "Ru2–Ru2", "distance_Å": 2.65, "neighbours": 1, "J_meV": 57.7}, {"pair": "Ru2–Ru2", "distance_Å": 5.52, "neighbours": 3, "J_meV": -8.5}, {"pair": "Ru2–Ru2", "distance_Å": 5.74, "neighbours": 6, "J_meV": -2.0}, {"pair": "Ru2–Ru2", "distance_Å": 7.97, "neighbours": 3, "J_meV": -4.4}, {"pair": "Ru1–Ru2", "distance_Å": 3.98, "neighbours": 6, "J_meV": 47.6}, {"pair": "Ru1–Ru2", "distance_Å": 5.88, "neighbours": 6, "J_meV": -8.1}, {"pair": "Ru1–Ru1", "distance_Å": 5.74, "neighbours": 6, "J_meV": -9.5}]}, "measured": ["Measurements find no magnetic order (quoted by Dasari et al., arXiv:1511.01371, 2015).", "Measured on BaRuO3 (perovskite): Curie temperature 50 K.", "Measured on BaRuO3 (cubic perovskite, Pm-3m): Curie temperature 60 K (synthesised at 18 GPa)."], "ground_state": {"method": "r²SCAN", "program": "dft", "energy_above_hull_meV_per_atom": 0, "magnetic_order": "ferromagnetic"}, "notes_on_the_results": {"notes": ["An oxide or a halide without a gap is often a false metal, whose couplings can be far from the real crystal's.", "In this calculation it is a metal. The moments on O1 (0.10 μB) and O2 (0.24 μB) count as induced, and not as spins. Induced moments are by Hirshfeld's partitioning.", "All of one atom's couplings add up to: Ru1 +194, Ru2 +139 meV. The model fades them out between 12 and 24 Å, and each sum is of the faded ones, though the chief couplings are given whole.", "In the model this order is stable against every small turn, so no spiral, canting or other order lies lower.", "Couplings that oppose this order cancel 37% of those that favour it. The Monte Carlo's figure is sensitive to errors in that share.", "The magnons are from linear spin-wave theory without anisotropy. Their stiffness is the geometric mean of three principal values that run from 41 to 180 meV Å². The higher magnons would be broadened by the electrons' spin flips.", "The response is on a k-mesh of 324 points, with a smearing of 0.1 eV.", "A metal's distant couplings converge slowly. In our test on 142 metals of up to 16 atoms, by the force theorem, a k-mesh 1.5 times as fine, with the couplings faded out by 36 Å, changed the mean-field temperature by a median 1%. It changed those stiffnesses and magnon speeds that we would give as values by a median 3%, and one in ten by over 14%, and it reversed the order's stability against small turns in 9 of the metals.", "The remaining notes are on the crystal's structure and ground state.", "The Ru ions lie on a symmetry axis and, by a rough count from the net moment, may have their d level partly filled, and no run started from a Jahn–Teller distortion that alternates from ion to ion. So r²SCAN could have missed a gap that needs such a distortion, or an order of the orbitals or charges.", "The ground state leaves out spin–orbit coupling, which is strong on Ru, and can change or remove the moments, and with them the order and any gap."]}, "run_times": {"this_property": ["r²SCAN single point (30 atoms, 50 k-points, spin-polarised, light settings): 31 s on 4 vCPUs (AMD EPYC).", "r²SCAN single point with exchange couplings (30 atoms, 324 k-points, spin-polarised): 8.1 min on 16 vCPUs (Intel Xeon).", "UppASD, classical Heisenberg Monte Carlo temperature scan with the model's ground state and spin waves (6 spins and 2,560 couplings per cell, supercells of some thousands of spins): 9.0 min on 2 vCPUs (AMD EPYC).", "Together these used 2.5 vCPU-hours."]}}